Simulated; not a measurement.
{"formula": "BaV8O21", "space_group": "P-1", "property": "point defect", "of": {"defect": "Gd on Ba's site"}, "method": {"name": "HSE06 supercell at one k-point, with the atoms held where r²SCAN left them after a search in PBEsol, and corrected for its size, with the 4f electrons of Gd held in the core, as many as Gd³⁺ has", "program": "VASP 6.6.1, with our DFT code for the band gap and the permittivities, and pydefect 0.10.1 for the correction", "known_error": "This sort of defect wasn't checked systematically, but donors' levels deeper than 0.1 eV were 0.3 eV from measured ones on average, and anion vacancies' 0.5 eV; any level at which the 4f shell of Gd gains or loses an electron is missing, and so is any charge that needs one."}, "notes": ["Charges from +1 to −1 were calculated, in a supercell of 120 atoms whose images lie 9.2 Å apart. There, at one mean-value k-point, away from Γ, VASP relaxed twelve defect structures with PBEsol, and then, with r²SCAN, the best at each charge that the defect held. A relaxation stops, often at its first step in the second functional, once it is predicted to gain under 4 meV more in the first or 8 meV in the second, and that gain is counted. One that runs out of steps may have up to 50 meV left. The size correction (after Kumagai and Oba) uses a static permittivity of 13 to 31 by axis.", "But for a few atoms, the crystal's cell is nearly 2 copies of a smaller one. The smaller cell's bands and phonon branches are folded into this one's zone, so a gap may be direct, or a state or mode lie at Γ, only by that folding.", "Only the nearest neighbours are listed, so longer bonds may be left out.", "In such a compound of V, HSE06's gap may be too wide as well as too narrow, and the levels' depths err with it.", "The remaining notes are on the crystal's structure and ground state.", "The gap in r²SCAN is typically 20 to 30% too narrow, by our tests."], "caution": "Some of these results are doubtful; see the notes after them.", "structure": {"cell": {"a": 7.108, "b": 7.745, "c": 14.863, "alpha": 89.04, "beta": 89.86, "gamma": 76.87}, "sites": [["Ba", "2i", 0.2364, 0.053, 0.689], ["V", "2i", 0.0445, 0.8197, 0.9249], ["V", "2i", 0.083, 0.6637, 0.5214], ["V", "2i", 0.0712, 0.6195, 0.7293], ["V", "2i", 0.1568, 0.3772, 0.9275], ["V", "2i", 0.3426, 0.625, 0.0725], ["V", "2i", 0.4306, 0.3813, 0.269], ["V", "2i", 0.4117, 0.3397, 0.4762], ["V", "2i", 0.4553, 0.1803, 0.0753], ["O", "1a", 0, 0, 0], ["O", "1d", 0.5, 0, 0], ["O", "2i", 0.0249, 0.9098, 0.8264], ["O", "2i", 0.0319, 0.8154, 0.4455], ["O", "2i", 0.0639, 0.7698, 0.6242], ["O", "2i", 0.0959, 0.6111, 0.0335], ["O", "2i", 0.1071, 0.5716, 0.8587], ["O", "2i", 0.1423, 0.4236, 0.4667], ["O", "2i", 0.1325, 0.4251, 0.6878], ["O", "2i", 0.1727, 0.3335, 0.2611], ["O", "2i", 0.1913, 0.2344, 0.0492], ["O", "2i", 0.1931, 0.2236, 0.8555], ["O", "2i", 0.303, 0.7777, 0.1427], ["O", "2i", 0.3086, 0.765, 0.9514], ["O", "2i", 0.321, 0.6861, 0.7428], ["O", "2i", 0.3526, 0.5862, 0.523], ["O", "2i", 0.3907, 0.5706, 0.3123], ["O", "2i", 0.3927, 0.4274, 0.1408], ["O", "2i", 0.4026, 0.3872, 0.9652], ["O", "2i", 0.4324, 0.191, 0.5536], ["O", "2i", 0.4489, 0.2289, 0.3752], ["O", "2i", 0.4837, 0.0892, 0.1734]], "relaxed_in": "r²SCAN", "starting_structure": "a calculated one from the Materials Project"}, "values": {"host_band_gap_eV": 2.41, "stable_charges": [1, 0], "further_charges_may_be_stable": true, "transition_levels": [{"charges": "+1/0", "above_valence_band_eV": null, "below_conduction_band_eV": null}]}, "ground_state": {"method": "r²SCAN", "program": "our DFT code", "energy_above_hull_meV_per_atom": 9, "magnetic_order": "none"}, "notes_on_the_results": {"notes": ["VASP then ran HSE06 on two of the defect's structures and on the perfect cell, with the atoms held. Those are the states that were stable in r²SCAN or might become so, and the hybrid hasn't tested any other charge. The valence-band top is the perfect cell's highest level, moved by r²SCAN's step from its k-point to the true top, and the gap of 2.4 eV is HSE06's by our DFT code.", "A carrier is widely spread in the hybrid. In so small a cell its exchange with itself and the size correction then make its level too deep, so that isn't settled.", "As the Fermi level rises through the gap, the defect's charge goes from +1 to 0. (+1/0) isn't settled, and came out 1.95 eV above the valence-band top and 0.47 eV below the conduction-band bottom. No negative state was found to be stable in the gap.", "Counting from the valence-band top, the study from r²SCAN's energies, in the same gap, has (+1/0) shallow, about 0.046 eV from the conduction-band bottom by a hydrogen-like model.", "At a charge of +1, it has 7 O at 2.26 to 2.96 Å, where Ba had 9 O at 2.78 to 2.92 Å (of which 2 O are now 2.99 to 3.33 Å away), and lies 0.6 Å off the site. At a charge of 0, with one unpaired electron and 61% of the atoms' spin on seven V, it has 6 O at 2.26 to 2.64 Å, where Ba had 9 O at 2.78 to 2.92 Å (of which 3 O are now 3.10 to 3.36 Å away), and lies 0.6 Å off the site.", "At a charge of 0 a carrier has a wide orbital, which in so small a cell gains up to 0.08 eV too much by exchange with itself, so it may be bound that much less.", "The 4f electrons of Gd are held in the core, so any band edge, level or trapping that they would bring is left out. At a charge of −1 the extra electrons spread widely from each of the search's usual starting structures that settled in PBEsol, whose conduction band lies too low. So four distorted starting structures were relaxed again at a k-point where that band lies 0.27 eV higher. None gave a settled structure with those electrons localised in the gap. A DX centre isn't ruled out."]}, "run_times": {"this_property": ["Our DFT code, r²SCAN single point (60 atoms, 18 k-points): 47 s on 4 vCPUs (Intel Xeon 6975P-C).", "Our DFT code, HSE06 single point (60 atoms, 12 k-points): 5.7 min on 32 vCPUs (Intel Xeon).", "Our DFT code, r²SCAN single point with band energies (60 atoms, 24 k-points, bands at 4 k-points): 18 s on 16 vCPUs (AMD EPYC).", "Our DFT code, r²SCAN DFPT Γ-point phonons, permittivity and Born charges with their ground state (60 atoms, 32 k-points, further k-points of its own for the field's response): 32 min on 16 vCPUs (AMD EPYC).", "pydefect, finite-size charge corrections, 10 runs: 2 to 4 s each on 4 vCPUs, summing to 25 s.", "Its runs, timed or not, include those on the perfect crystal, and the semilocal search for the defect's structures."]}}